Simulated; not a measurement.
{"material": "amorphous Sr₀.₇Ti₀.₃O₁.₃ on Si", "family": "amorphous insulators on silicon, germanium and other cubic channels", "design": {"channel": "Si", "host": "Sr", "guest": "Ti", "share": 0.3, "nitrogen": 0}, "what": "one cell of amorphous Sr₀.₇Ti₀.₃O₁.₃", "formula": "Sr31Ti13O57", "method": "Quenched from the melt with the learned potential PET-MAD, which also gave the vibrations, and relaxed with its cell in r²SCAN (our DFT code). The gap with vibrations is from one snapshot, so its difference from the gap at rest is noisy. A gap is at Γ. It passes over one filled level for every 20 anions, and up to as many empty ones that are spread over fewer than ten atoms. The optical permittivity is from r²SCAN in VASP.", "check_against_measurements": {"summary": "This method failed its check, against internal photoemission from one group on 12 channels and photoemission from seven groups on silicon. Between channels, a change in the insulator's conduction edge over the channel's valence edge was 0.68 eV off (root mean square), where 0.5 was allowed and predicting no change gives 0.70. A change of insulator was 0.69 eV off for electrons, against 0.64, and 0.87 for holes, against 0.92. Without silica, both were about twice as far off as predicting no change. Against internal photoemission, the conduction edges of insulators other than silica lay 0.5 eV too low on silicon, on average, and 0.5 eV too high on germanium. Barriers for holes were 0.7 eV too high on average, and Al₂O₃'s and HfO₂'s on silicon 0.9 to 2.3 eV too high. Nine of the alloy channels weren't compared, SiGe among them. The channel's gap, which the barrier for electrons subtracts, is unchecked, as are the density, the permittivity and the bonds.", "properties": {}}, "caveats": ["By our own rule, a cell is partly crystallised if its cations' strongest Bragg peak is over half a perfect crystal's. Glassy ones have 0.15 to 0.4 of it, and some lie between.", "The hybrid's gaps of these glasses can miss those of real films by about 2 eV either way. Silica's is 9.9 eV against a measured 8.9 (Afanas'ev and Stesmans, 2000)."], "quench_ps": 14.1, "partly_crystallised": false, "density_g_cm3": 4.016, "optical_permittivity_zz": 3.318, "gap_ev": {"r2scan": 3.421, "hse06": 4.401, "dielectric_dependent_pbe0": 5.576, "dielectric_dependent_pbe0_with_vibrations": 5.332}, "cations": {"Sr": {"anions_around": 5.903, "median_bond_angstrom": 2.54}, "Ti": {"anions_around": 4.308, "median_bond_angstrom": 1.829}}, "largest_force_left_ev_angstrom": 0.059, "structure_from_learned_potential": {"lattice_angstrom": [[12.164, 0.0, 0.0], [0.0, 12.164, 0.0], [0.0, 0.0, 12.164]], "sites_fractional": [["O", 0.7132, 0.4283, 0.3765], ["Sr", 0.4494, 0.0027, 0.2515], ["Sr", 0.9851, 0.8583, 0.5647], ["Sr", 0.8491, 0.3113, 0.8731], ["O", 0.2154, 0.1974, 0.2719], ["O", 0.6995, 0.2311, 0.7308], ["Ti", 0.7562, 0.1774, 0.3972], ["Sr", 0.7177, 0.7416, 0.5883], ["Sr", 0.8595, 0.3599, 0.1886], ["Ti", 0.0302, 0.0053, 0.096], ["O", 0.3443, 0.5904, 0.4987], ["O", 0.1419, 0.4819, 0.4071], ["Sr", 0.835, 0.8163, 0.8573], ["Sr", 0.0981, 0.3927, 0.7604], ["O", 0.3729, 0.178, 0.6512], ["O", 0.5418, 0.5868, 0.2165], ["O", 0.6348, 0.1695, 0.4862], ["O", 0.2689, 0.2928, 0.8197], ["Sr", 0.4422, 0.6905, 0.357], ["O", 0.9634, 0.3778, 0.02], ["Sr", 0.3494, 0.4082, 0.9725], ["Sr", 0.0175, 0.0303, 0.8382], ["O", 0.8849, 0.9545, 0.7125], ["O", 0.1262, 0.5861, 0.7669], ["O", 0.5245, 0.0805, 0.8322], ["Ti", 0.8728, 0.5608, 0.6965], ["O", 0.7363, 0.5466, 0.6314], ["Ti", 0.3422, 0.4465, 0.5142], ["O", 0.0771, 0.9234, 0.2218], ["Sr", 0.9357, 0.4349, 0.4324], ["O", 0.2038, 0.5545, 0.9854], ["O", 0.8997, 0.7041, 0.6864], ["Sr", 0.2694, 0.906, 0.4959], ["O", 0.6991, 0.9115, 0.9846], ["Ti", 0.6001, 0.2103, 0.8398], ["O", 0.507, 0.8035, 0.0715], ["O", 0.1279, 0.7708, 0.3995], ["Sr", 0.3434, 0.6947, 0.0552], ["O", 0.8306, 0.5077, 0.8331], ["Ti", 0.3755, 0.3113, 0.7106], ["O", 0.8542, 0.7684, 0.4335], ["Ti", 0.163, 0.3382, 0.3677], ["Sr", 0.8695, 0.5702, 0.0241], ["O", 0.3264, 0.3558, 0.394], ["Ti", 0.254, 0.8587, 0.758], ["O", 0.6902, 0.6742, 0.0056], ["Sr", 0.9451, 0.7506, 0.2641], ["O", 0.8451, 0.2657, 0.4776], ["O", 0.6502, 0.7614, 0.7709], ["Sr", 0.5127, 0.0235, 0.6288], ["O", 0.9749, 0.4816, 0.621], ["O", 0.7356, 0.2105, 0.2512], ["Sr", 0.1155, 0.5209, 0.1819], ["O", 0.7577, 0.7765, 0.1986], ["O", 0.4642, 0.383, 0.5826], ["O", 0.2009, 0.9984, 0.7736], ["O", 0.4869, 0.5538, 0.9782], ["O", 0.4302, 0.012, 0.452], ["O", 0.1074, 0.0145, 0.5109], ["Sr", 0.3167, 0.1088, 0.8956], ["O", 0.1321, 0.0679, 0.0077], ["O", 0.9166, 0.5568, 0.2335], ["O", 0.3284, 0.2169, 0.058], ["O", 0.9611, 0.1235, 0.1543], ["O", 0.1788, 0.7079, 0.1752], ["Sr", 0.5937, 0.3638, 0.2405], ["Sr", 0.1439, 0.6167, 0.5658], ["Sr", 0.1599, 0.154, 0.6302], ["Sr", 0.0309, 0.1083, 0.3571], ["O", 0.6921, 0.462, 0.0915], ["Sr", 0.7583, 0.0794, 0.0895], ["Ti", 0.182, 0.8176, 0.2706], ["O", 0.3941, 0.8858, 0.7171], ["Sr", 0.1038, 0.2544, 0.0871], ["O", 0.6308, 0.9596, 0.1937], ["Sr", 0.6719, 0.3688, 0.5621], ["O", 0.4911, 0.3244, 0.8161], ["O", 0.1031, 0.2646, 0.4766], ["Sr", 0.7237, 0.6175, 0.3271], ["Ti", 0.3295, 0.2615, 0.1999], ["O", 0.9928, 0.212, 0.7571], ["Sr", 0.536, 0.8715, 0.874], ["O", 0.3251, 0.8506, 0.2927], ["Ti", 0.6534, 0.8363, 0.1026], ["O", 0.284, 0.4016, 0.1694], ["O", 0.1798, 0.8008, 0.6458], ["O", 0.26, 0.4017, 0.6336], ["O", 0.2445, 0.7724, 0.888], ["Sr", 0.4408, 0.2042, 0.4517], ["O", 0.93, 0.9532, 0.0039], ["O", 0.0011, 0.6951, 0.9431], ["O", 0.0442, 0.338, 0.2686], ["Sr", 0.8499, 0.1291, 0.6321], ["Sr", 0.717, 0.8956, 0.3611], ["Sr", 0.632, 0.5773, 0.8201], ["O", 0.8339, 0.0504, 0.4178], ["O", 0.6868, 0.2189, 0.9586], ["Ti", 0.1344, 0.6539, 0.8945], ["O", 0.6017, 0.7523, 0.4298], ["O", 0.4616, 0.2127, 0.2535], ["Ti", 0.5984, 0.578, 0.0765]]}, "structure_after_r2scan": {"lattice_angstrom": [[12.075, 0.353, 1.047], [0.353, 12.547, 0.126], [1.047, 0.126, 11.701]], "sites_fractional": [["O", 0.7127, 0.4066, 0.3921], ["Sr", 0.4384, 0.9819, 0.2171], ["Sr", 0.9465, 0.8974, 0.5339], ["Sr", 0.8412, 0.3208, 0.871], ["O", 0.3708, 0.0927, 0.0565], ["O", 0.6903, 0.2887, 0.7543], ["Ti", 0.7332, 0.169, 0.426], ["Sr", 0.746, 0.7215, 0.5704], ["Sr", 0.8603, 0.3368, 0.2051], ["Ti", 0.0484, 0.0237, 0.1103], ["O", 0.3104, 0.582, 0.4732], ["O", 0.1515, 0.4334, 0.4123], ["Sr", 0.8567, 0.773, 0.84], ["Sr", 0.0892, 0.4364, 0.8206], ["O", 0.3547, 0.1826, 0.656], ["O", 0.5092, 0.6388, 0.2336], ["O", 0.5921, 0.2102, 0.4927], ["O", 0.245, 0.3085, 0.8448], ["Sr", 0.418, 0.7401, 0.4283], ["O", 0.9573, 0.3828, 0.0066], ["Sr", 0.3591, 0.4279, 0.9482], ["Sr", 0.0149, 0.0174, 0.8408], ["O", 0.8887, 0.9352, 0.7346], ["O", 0.1192, 0.6216, 0.7937], ["O", 0.5636, 0.0968, 0.7979], ["Ti", 0.8778, 0.5381, 0.6899], ["O", 0.7562, 0.5274, 0.6186], ["Ti", 0.2973, 0.4439, 0.4755], ["O", 0.0926, 0.9547, 0.2456], ["Sr", 0.8968, 0.4219, 0.448], ["O", 0.1848, 0.5453, 0.0034], ["O", 0.9346, 0.6663, 0.6415], ["Sr", 0.229, 0.9683, 0.5427], ["O", 0.7382, 0.8843, 0.9841], ["Ti", 0.6097, 0.2098, 0.8656], ["O", 0.5098, 0.8359, 0.0601], ["O", 0.1348, 0.8217, 0.458], ["Sr", 0.355, 0.7246, 0.0905], ["O", 0.8283, 0.5343, 0.8441], ["Ti", 0.3407, 0.3271, 0.6927], ["O", 0.8585, 0.8098, 0.4012], ["Ti", 0.2071, 0.3238, 0.3074], ["Sr", 0.8533, 0.5643, 0.051], ["O", 0.3515, 0.3722, 0.332], ["Ti", 0.2972, 0.8476, 0.7679], ["O", 0.672, 0.6598, 0.0163], ["Sr", 0.9355, 0.7833, 0.1993], ["O", 0.8567, 0.2293, 0.4705], ["O", 0.6803, 0.7565, 0.7662], ["Sr", 0.5252, 0.0429, 0.6069], ["O", 0.9677, 0.4196, 0.6546], ["O", 0.7351, 0.1827, 0.2718], ["Sr", 0.0961, 0.5316, 0.2121], ["O", 0.7479, 0.7432, 0.1922], ["O", 0.4193, 0.3718, 0.5299], ["O", 0.2042, 0.9635, 0.7572], ["O", 0.4741, 0.5599, 0.0078], ["O", 0.4237, 0.9949, 0.4465], ["O", 0.0412, 0.0661, 0.5452], ["Sr", 0.3205, 0.0943, 0.8556], ["O", 0.1396, 0.0742, 0.9868], ["O", 0.9026, 0.5325, 0.2534], ["O", 0.495, 0.2782, 0.9767], ["O", 0.9721, 0.1445, 0.1618], ["O", 0.1399, 0.7195, 0.2206], ["Sr", 0.5735, 0.3409, 0.2924], ["Sr", 0.1474, 0.6664, 0.5928], ["Sr", 0.0908, 0.2481, 0.6078], ["Sr", 0.0277, 0.1352, 0.3587], ["O", 0.6718, 0.4628, 0.1436], ["Sr", 0.7637, 0.0577, 0.0999], ["Ti", 0.1673, 0.8318, 0.3017], ["O", 0.4227, 0.917, 0.7689], ["Sr", 0.1141, 0.2643, 0.0447], ["O", 0.6313, 0.937, 0.1968], ["Sr", 0.6101, 0.3813, 0.5925], ["O", 0.4455, 0.3955, 0.7512], ["O", 0.2053, 0.204, 0.3943], ["Sr", 0.6978, 0.5954, 0.3256], ["Ti", 0.4074, 0.2152, 0.1034], ["O", 0.9711, 0.1947, 0.7763], ["Sr", 0.5867, 0.9074, 0.8671], ["O", 0.3153, 0.8364, 0.2701], ["Ti", 0.6556, 0.8166, 0.1002], ["O", 0.2787, 0.3093, 0.1374], ["O", 0.2959, 0.7886, 0.6301], ["O", 0.2184, 0.3994, 0.6307], ["O", 0.2512, 0.7663, 0.9084], ["Sr", 0.401, 0.1895, 0.4355], ["O", 0.9481, 0.9497, 0.0586], ["O", 0.9954, 0.7003, 0.0016], ["O", 0.0642, 0.3254, 0.2599], ["Sr", 0.8384, 0.1166, 0.6667], ["Sr", 0.6833, 0.8862, 0.3723], ["Sr", 0.6251, 0.5925, 0.8334], ["O", 0.7388, 0.0349, 0.4943], ["O", 0.72, 0.1692, 0.9436], ["Ti", 0.1373, 0.6652, 0.9314], ["O", 0.6026, 0.7289, 0.4593], ["O", 0.4769, 0.182, 0.2225], ["Ti", 0.5759, 0.5731, 0.1057]]}, "run_times": ["r²SCAN and HSE06 on the channel's crystal in our DFT code (8 atoms): 26 s on 16 vCPUs (Intel Xeon).", "melt, quench and vibrations of the glass with PET-MAD, 6 runs (101 atoms): 1,499 to 1,997 s each on 4 vCPUs (AMD EPYC).", "r²SCAN relaxation of the glass in our DFT code, 6 runs (101 atoms): 167 to 757 s each on 16 vCPUs (AMD EPYC, Intel Xeon).", "levels of the glass in our DFT code, once with HSE06 and twice with dielectric-dependent PBE0, 6 runs (101 atoms): 287 to 1,269 s each on 16 vCPUs (AMD EPYC, Intel Xeon).", "melt and quench of the insulator on the channel with PET-MAD, 10 runs (219 atoms): 467 to 1,057 s each on 16 vCPUs (AMD EPYC, Intel Xeon).", "r²SCAN relaxation of the stack in our DFT code, 10 runs (219 atoms): 184 to 561 s each on 16 vCPUs (AMD EPYC, Intel Xeon)."]}